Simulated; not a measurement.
{"formula": "Ca2FeB10", "space_group": "Pbam", "property": "plasma frequency and Fermi velocity", "method": {"name": "r²SCAN", "program": "The DFT code and BoltzTraP2 26.3.1", "known_error": "In our tests on 28 metals, its plasma frequencies missed the measured ones by 13% in the median and were mostly too high, most of all in the magnets Fe and FeSn, at 1.7 and 2.6 times the measured."}, "notes": ["BoltzTraP2 interpolated the bands from 200 irreducible k-points. The sums over the Fermi surface are at 300 K, without spin–orbit coupling. The plasma frequency is Drude's, unscreened. All electrons are taken to have one mean free path λ, which isn't calculated. Correlations that make electrons heavier are left out.", "These are the figures of the magnetic order that is given, and can change much with that order.", "The remaining notes are on the crystal's structure and ground state.", "r²SCAN puts the magnetic metals Cr, Fe and Co too low in energy beside many of their compounds, so one that has been made can seem unstable, most of all where that element is among its competing phases.", "r²SCAN can give a metal moments that are too large, or that the real one lacks, and can choose the wrong order."], "caution": "Some of these results are doubtful; see the notes after them.", "values": {"plasma_frequency_eV": 0.79, "rms_fermi_velocity_1e5_m_per_s": 2.84, "resistivity_times_mean_free_path_1e-16_ohm_m2": 244, "lowest_plasma_frequency_eV": 0.61, "highest_plasma_frequency_eV": 1.0, "resistivity_times_mean_free_path_along_best_axis_1e-16_ohm_m2": 162, "resistivity_times_mean_free_path_along_worst_axis_1e-16_ohm_m2": 416}, "structure": {"cell": {"a": 5.624, "b": 11.203, "c": 4.19}, "sites": [["Ca", "4g", 0.1851, 0.3607, 0], ["Fe", "2b", 0, 0, 0.5], ["B", "4h", 0.0272, 0.1868, 0.5], ["B", "4h", 0.1277, 0.5411, 0.5], ["B", "4h", 0.164, 0.6976, 0.5], ["B", "8i", 0.1987, 0.1134, 0.2022]], "relaxed_in": "r²SCAN", "starting_structure": "a calculated one from the Alexandria database"}, "ground_state": {"method": "r²SCAN", "program": "dft", "energy_above_hull_meV_per_atom": 44, "magnetic_order": "antiferromagnetic"}, "notes_on_the_results": {"notes": ["The plasma frequency is 1.00 eV along c, 0.70 along b and 0.61 along a, with a root mean square of 0.79. On their own k-mesh, these sums have 0.030 states per eV and atom at the Fermi level.", "The resistivity times λ is 162 × 10⁻¹⁶ Ω m² along c, 270 along b and 416 along a, with a harmonic mean of 244.", "In this method it has few carriers, whose number rests on a slight overlap of the bands, so these figures are only rough."]}, "run_times": {"this_property": ["r²SCAN single point with band energies, 5 runs (52 atoms, 192 k-points, spin-polarised): from 87 s (bands at 32 k-points) to 8.1 min (bands at 320 k-points) on 16 vCPUs (AMD EPYC), summing to 26 min.", "BoltzTraP2, band interpolation and Boltzmann transport, 3 runs (52 atoms): from 3 s (12 bands, 32 irreducible k-points) to 4 s (16 bands, 200 irreducible k-points) on 4 vCPUs (AMD EPYC), summing to 11 s.", "Together these used 6.9 vCPU-hours."]}}